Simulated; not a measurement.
{"formula": "Sc4C2TeS", "space_group": "P-6m2", "property": "band gap", "method": {"name": "HSE06, without phonons or spin–orbit coupling, but for the values that name the coupling", "program": "dft", "known_error": "In our tests HSE06 closed several narrow gaps, of up to 0.3 eV, and an optical one of 0.75 eV. A zero can also be false where the real crystal has a lower symmetry."}, "notes": ["The calculation keeps the crystal's symmetry, so it could miss a gap that needs orbitals or charges to order, or atoms to pair."], "structure": {"cell": {"a": 3.501, "c": 12.613}, "sites": [["Sc", "2g", 0, 0, 0.3626], ["Sc", "2h", "1/3", "2/3", 0.1727], ["C", "2i", "2/3", "1/3", 0.2642], ["Te", "1a", 0, 0, 0], ["S", "1d", "1/3", "2/3", 0.5]], "relaxed_in": "r²SCAN", "starting_structure": "a calculated one from the Open Quantum Materials Database"}, "values": {"band_gap_eV": 0.0, "band_gap_with_spin_orbit_eV": 0.0}, "ground_state": {"method": "r²SCAN", "program": "dft", "energy_above_hull_meV_per_atom": 7, "band_gap_eV": 0.0, "band_gap_with_spin_orbit_eV": 0.0, "magnetic_order": "none"}, "notes_on_the_results": {"notes": ["When HSE06 is made self-consistent with spin–orbit coupling, there is still no gap."]}, "run_times": {"this_property": ["HSE06 single point with band energies (8 atoms, 192 k-points, bands at 3 k-points): 32 s on 16 vCPUs (AMD EPYC).", "r²SCAN+SOC single point with band energies (8 atoms, 300 k-points, with a search for the band edges over many further k-points): 9 s on 16 vCPUs (AMD EPYC).", "HSE06+SOC single point with band energies (8 atoms, 192 k-points, bands at 1 k-point): 2.2 min on 16 vCPUs (AMD EPYC).", "Together these used 46 vCPU-minutes."]}}